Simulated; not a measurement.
{"formula": "Fe(HF2)F2", "space_group": "C2/c", "property": "electric field gradients and quadrupole couplings", "method": {"name": "r²SCAN+U+rVV10 (U = 2.5 eV on Fe)", "program": "dft", "known_error": "In our tests on 74 crystals, none a known magnet or with a U, 83 quadrupole couplings lay typically 10% from the measured ones, but small ones can be far off, and in four salts with nearly degenerate d orbitals Fe's Mössbauer splittings were mostly 1.6 to 3 times too large."}, "notes": ["The gradients are for atoms at rest. Vzz is the tensor's principal value of largest size. A coupling is the size of eQVzz/h, for the isotope's tabulated quadrupole moment Q (Stone, IAEA, INDC(NDS)-0833, 2021). A site's number counts its element's sites in the structure's order.", "The gradients are those of the magnetic state, whose order, uneven filling of the orbitals or slight distortion can give a site a gradient or an asymmetry that the structure's symmetry forbids. Where it makes a site's atoms differ, the largest is given. An NQR line leaves out the hyperfine field of that order, which would split it.", "Our tests had no ²H.", "The remaining notes are on the crystal's structure and ground state.", "In our tests on five chlorides and bromides, the gap in r²SCAN with a U was up to 1.5 eV too narrow. We have tested no fluoride, whose gap may be several eV too narrow.", "r²SCAN+U+rVV10 can choose the wrong magnetic order, or give one to a crystal that really has none."], "caution": "Some of these results are doubtful; see the notes after them.", "values": {"sites": {"Fe": {"Vzz_1e21_V_per_m2": -1.92, "asymmetry": 0.39}, "H": {"Vzz_1e21_V_per_m2": 0.96, "asymmetry": 0.12, "Vzz_axis": "along a (towards a neighbouring F)", "isotope": "2H", "quadrupole_coupling_size_MHz": 0.066, "highest_NQR_line_MHz": 0.052}, "F1": {"Vzz_1e21_V_per_m2": 7.03, "asymmetry": 0.9}, "F2": {"Vzz_1e21_V_per_m2": 14.0, "asymmetry": 0.32}}}, "structure": {"cell": {"a": 5.161, "b": 11.52, "c": 5.044, "beta": 122.14}, "sites": [["Fe", "4e", 0, 0.0754, 0.25], ["H", "4e", 0, 0.6811, 0.25], ["F", "8f", 0.2239, 0.0527, 0.699], ["F", "8f", 0.2134, 0.3141, 0.7363]], "relaxed_in": "r²SCAN+U+rVV10 (U = 2.5 eV on Fe)", "starting_structure": "a calculated one from the Alexandria database"}, "ground_state": {"method": "r²SCAN+U+rVV10", "program": "dft", "energy_above_hull_meV_per_atom": 76, "magnetic_order": "antiferromagnetic"}, "notes_on_the_results": {"notes": ["Where the asymmetry is near 1, Vzz's sign and axis say little.", "The remaining notes are on the crystal's structure and ground state.", "The crystal's relaxation moved far from the starting structure."]}, "run_times": {"this_property": ["r²SCAN+U+rVV10 single point with electric field gradients (24 atoms, 192 k-points, spin-polarised): 82 s on 16 vCPUs (Intel Xeon)."]}}